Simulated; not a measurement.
{"formula": "RbZn4As3", "space_group": "P4/mmm", "property": "electronic permittivity and Born charges", "method": {"name": "HSE06 perturbation theory, with the ions held, on the structure from r²SCAN", "program": "dft", "known_error": "In our tests of HSE06 on 19 crystals without moments, the electronic permittivity was typically 2% from the measured one, and at worst 35% too low."}, "notes": ["The indices and the reflectance, at normal incidence, hold well below the gap and above the vibrations, and the polarisability is by Clausius and Mossotti's relation. A single permittivity is a mean over directions, and the single index and the reflectance follow from the mean electronic permittivity. The principal indices are listed lowest first, and the birefringence is their spread.", "Tensors have x along a and y in the plane of a and b, and a Born tensor is that of the atom at its site's listed position, with a row for each direction of the field. An element's sites are numbered in the structure's order.", "The structure's stability wasn't tested in HSE06."], "caution": "Some of these results are doubtful; see the notes after them.", "structure": {"cell": {"a": 4.147, "c": 10.429}, "sites": [["Rb", "1a", 0, 0, 0], ["Zn", "4i", 0, 0.5, 0.3426], ["As", "1b", 0, 0, 0.5], ["As", "2h", 0.5, 0.5, 0.2109]], "relaxed_in": "r²SCAN", "starting_structure": "a measured one from the Crystallography Open Database"}, "values": {"electronic_permittivity": 9.26, "refractive_index": 3.04, "principal_refractive_indices": [2.64, 3.226, 3.226], "birefringence": 0.586, "reflectance_below_the_gap": 0.255, "electronic_polarisability_Å3_per_formula_unit": 31.4, "electronic_permittivity_tensor": [[10.4, 0, 0], [0, 10.4, 0], [0, 0, 6.97]], "born_charges_e": [{"site": "Rb", "mean": 1.6, "tensor": [[1.21, 0, 0], [0, 1.21, 0], [0, 0, 2.38]]}, {"site": "Zn", "mean": 1.81, "tensor": [[2.18, 0, 0], [0, 2.43, 0], [0, 0, 0.81]]}, {"site": "As1", "mean": -3.62, "tensor": [[-4.33, 0, 0], [0, -4.33, 0], [0, 0, -2.21]]}, {"site": "As2", "mean": -2.6, "tensor": [[-3.06, 0, 0], [0, -3.06, 0], [0, 0, -1.7]]}]}, "ground_state": {"method": "r²SCAN", "program": "dft", "energy_above_hull_meV_per_atom": 0, "magnetic_order": "none"}, "notes_on_the_results": {"notes": ["Where the gap without exact exchange is narrow or closed, as it is here, HSE06's electronic permittivity can be far off.", "The remaining notes are on the crystal's structure and ground state.", "Learned potentials relaxed some other structures of this formula and put them higher, and DFT didn't calculate them, so one may still be lower.", "In r²SCAN, a gap as narrow as this crystal's is often half the real one, or less."]}, "run_times": {"this_property": ["HSE06 single point (8 atoms, 64 k-points): 14 s on 16 vCPUs (AMD EPYC).", "HSE06 DFPT permittivity and Born charges with their ground state (8 atoms, 64 k-points, 384-point k-mesh for the field's response in a reduced basis, 1,440-point k-mesh for the sum of the electric susceptibility, 3×3×3 k-mesh for the exact exchange in that response): 25 min on 32 vCPUs (Intel Xeon).", "Together these used 13 vCPU-hours."]}}